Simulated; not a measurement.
{"property": "how strain changes a point defect's energies", "host": "fcc Pt", "formula": "Pt", "defect": "Sb on a site of Pt", "symbol": "Sb_Pt", "method": "Plane-wave PAW DFT, in a supercell of 108 sites with 6×6×6 k-points, Methfessel–Paxton smearing of 0.2 eV and the defect's own symmetry, at 0 K and without vibrations, dispersion or spin–orbit coupling. It started on that site and was rattled and relaxed, and no other site was searched. PBEsol relaxed the atoms to 0.005 eV/Å without strain, and to 0.01 at each strain of the series. r²SCAN and RPBE each moved the atoms again, without strain. Each method has its own lattice and elastic constants, and its cutoff's middle is 390 eV in PBEsol, 570 eV in r²SCAN and 390 eV in RPBE. Each relaxed cell was searched for lower electronic states of that symmetry. A strained one starts from the unstrained structure and magnetic order, so another form may come lower under strain. Dipoles come from the stress less the perfect supercell's, averaged over the defect's own symmetry.", "known_error": "On about 4×4×4 k-points the main method (PBEsol, or RPBE in Fe, Co and Ni) missed 63 measured volumes of solutes and vacancies in elemental metals by just over 25% of their mean size on average, with every clear sign right, which narrowly fails a mark that was set beforehand. It was worst in iron and for both vacancies that were checked, whose contractions came out about twice the measured ones. No compound was checked. The series' departures from straight lines depend on the k-mesh, and are unsure.", "definitions": "Strain and stress are positive in tension. The conventional cell's a lies along x and its b in the plane of x and y, and tensors are listed as xx, yy, zz, yz, xz and xy. The elastic dipole is minus the formation energy's slope in the strain, with the atoms' chemical potentials fixed. The relaxation volume is that energy's slope in the pressure, where 1 Å³ is 6.24 meV/GPa. It's the crystal's change of volume at a fixed number of sites. An atom's listed neighbours are only its nearest, and may leave out bonds that are over about a tenth longer. Under biaxial strain the crystal is a film on the named plane with a free face, and under uniaxial stress a bar along the named direction with free sides, both by linear elasticity.", "notes": ["r²SCAN has no value for the defect, since the perfect supercell fell into another electronic state."], "host_crystal": {"space_group": "Fm-3m", "a_b_c_Å": {"PBEsol": [3.918, 3.918, 3.918], "r²SCAN": [3.94, 3.94, 3.94], "RPBE": [3.992, 3.992, 3.992]}, "volume_per_atom_Å3": {"PBEsol": 15.03, "r²SCAN": 15.29, "RPBE": 15.91}, "bulk_modulus_GPa": {"PBEsol": 288, "r²SCAN": 272, "RPBE": 231}, "elastic_constants_in_PBEsol_GPa": {"C11": 359, "C12": 253, "C44": 76}}, "structure_in_PBEsol": {"point_group_within_0.04_Å": "m-3m", "in_words": "One Sb has 12 Pt at 2.79 Å, and lies on a site of Pt, which in the perfect crystal has 12 neighbours at a mean 2.77 Å.", "nearest_atoms_Å": ["Sb 0.00 0.00 0.00", "Pt 1.97 1.97 0.00", "Pt 1.97 0.00 1.97", "Pt 1.97 0.00 -1.97", "Pt -1.97 1.97 0.00", "Pt -1.97 -1.97 0.00", "Pt 0.00 -1.97 -1.97", "Pt -1.97 0.00 1.97", "Pt 0.00 1.97 1.97", "Pt 0.00 -1.97 1.97", "Pt 1.97 -1.97 0.00", "Pt -1.97 0.00 -1.97", "Pt 0.00 1.97 -1.97"]}, "Bader_charges_and_volumes_in_PBEsol": "Sb +1.12 e and 13.7 Å³", "elastic_dipole_eV": {"PBEsol": [8.2, 8.2, 8.2, 0.0, 0.0, 0.0], "RPBE": [7.2, 7.2, 7.2, 0.0, 0.0, 0.0]}, "relaxation_volume_Å3": {"PBEsol": 4.6, "RPBE": 5.0}, "slopes_of_the_formation_energy": {"meV_per_%_of_biaxial_strain": {"(1 1 1)": {"PBEsol": -64, "RPBE": -54}}, "meV_per_%_of_strain_under_uniaxial_stress": {"[1 0 0]": {"PBEsol": -14, "RPBE": -12}}}, "agreement_of_the_methods": "Each of the defect's volumes and slopes has 2 methods. Of the 3 that aren't close to zero, they agree on every sign, and their range is a median 15% of the largest size.", "series_in_PBEsol": {"hydrostatic_pressure": {"volume_change_%": [-1.5, 0.0, 1.5], "pressure_GPa": [4.5, 0.0, -4.13], "defect": {"change_in_formation_energy_meV": [125, 0, -123], "mean_distance_from_Sb_to_its_12_nearest_Pt_Å": [2.771, 2.786, 2.802]}}, "biaxial_strain_on_(1 1 1)": {"strain_%": [-2.0, -1.0, 0.0, 1.0, 2.0], "stress_GPa": [-8.05, -3.65, 0.0, 3.17, 6.1], "volume_change_per_unit_strain": 0.78, "defect": {"change_in_formation_energy_meV": [133, 66, 0, -62, -122], "mean_distance_from_Sb_to_its_12_nearest_Pt_Å": [2.772, 2.779, 2.786, 2.795, 2.805]}}, "uniaxial_stress_along_[1 0 0]": {"strain_%": [-1.0, 0.0, 1.0], "stress_GPa": [-1.44, 0.0, 1.56], "volume_change_per_unit_strain": 0.17, "defect": {"change_in_formation_energy_meV": [12, 0, -16], "mean_distance_from_Sb_to_its_12_nearest_Pt_Å": [2.785, 2.786, 2.788]}}}, "run_times": ["PBEsol relaxation, in the DFT code (108 atoms): 66 s on 32 vCPUs (AMD EPYC).", "PBEsol relaxation and search for lower states of the perfect supercell, in the DFT code (108 atoms): 134 s on 32 vCPUs (AMD EPYC).", "PBEsol relaxation and search for lower states, in the DFT code (108 atoms): 300 s on 32 vCPUs (Intel Xeon).", "PBEsol relaxations and searches for lower states under strain of the perfect supercell, in the DFT code, 3 runs (108 atoms): 250 to 913 s each on 32 vCPUs (AMD EPYC).", "PBEsol relaxations and searches for lower states under strain, in the DFT code, 3 runs (108 atoms): 571 to 1,986 s each on 32 vCPUs (AMD EPYC 9755, Intel Xeon).", "r²SCAN relaxation and search for lower states of the perfect supercell, in the DFT code (108 atoms): 487 s on 32 vCPUs (Intel Xeon).", "r²SCAN relaxation and search for lower states, in the DFT code (108 atoms): 6,512 s on 32 vCPUs (Intel Xeon).", "RPBE relaxation and search for lower states of the perfect supercell, in the DFT code (108 atoms): 155 s on 32 vCPUs (AMD EPYC).", "RPBE relaxation and search for lower states, in the DFT code (108 atoms): 707 s on 32 vCPUs (Intel Xeon)."]}